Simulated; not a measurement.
{"formula": "Mg9ZnGa2", "space_group": "P4/mmm", "property": "orbital make-up of the electronic states", "method": {"name": "r²SCAN, with Löwdin's projections of the states", "program": "our DFT code", "known_error": "In our tests on 61 crystals, our DFT code and VASP agreed within 0.05 eV on a centre and 1 point on a share nine times in ten, but another choice of orbitals often changes a share by 10 to 60% of itself, and typically moves a centre by 0.1 eV, or by 0.3 for an early metal's d and 0.7 for a metal's p."}, "notes": ["Our DFT code projects the states on free atoms' orbitals, made orthogonal by Löwdin's method, and our own script averages over energy, so counts and shares are approximate.", "A shell's centre is the mean energy of the middle 80% of its filled states, over all its element's atoms, and its marks are the means around their 10% and 90% points. Its count includes its share of the bonds, so a formally empty shell has one too.", "In our tests against measurement (in arXiv:1505.05245 and arXiv:2007.11150), r²SCAN put the d states of Zn and Cd 1.6 to 3.2 eV too high.", "Energies are from the Fermi level, and states are counted down to −17 eV. A shell may have gaps between its marks, so its centre is a mean and needn't be a level. Weight in a distant band can pull a mark far out, and the centre too.", "Densities of states are of both spins, and are converged to about 5%, except beside narrow peaks and in dips. Those at the Fermi level are averaged over about 0.1 eV, so beside a steep edge they take in its tail."], "caution": "Some of these results are doubtful; see the notes after them.", "structure": {"cell": {"a": 4.305, "c": 12.91}, "sites": [["Mg", "1a", 0, 0, 0], ["Mg", "2e", 0, 0.5, 0.5], ["Mg", "2g", 0, 0, 0.3332], ["Mg", "4i", 0, 0.5, 0.1662], ["Zn", "1c", 0.5, 0.5, 0], ["Ga", "2h", 0.5, 0.5, 0.3335]], "relaxed_in": "r²SCAN", "starting_structure": "a guess, made by putting other elements into a known structure and scaling its cell"}, "values": {"filled_shells": {"Zn 3d": {"electrons_per_atom": 10.0, "centre_eV": -7.39, "lower_mark_eV": -7.4, "upper_mark_eV": -7.3}, "Ga 4s": {"electrons_per_atom": 1.7, "centre_eV": -6.09, "lower_mark_eV": -8.1, "upper_mark_eV": -2.2}, "Ga 4p": {"electrons_per_atom": 3.6, "centre_eV": -2.46, "lower_mark_eV": -5.2, "upper_mark_eV": -0.5}}, "states_at_the_fermi_level_per_eV_per_atom": 0.36, "mean_states_per_eV_per_atom_in_ranges_from_the_fermi_level": {"−1.5 to 0 eV": 0.36, "−0.3 to 0 eV": 0.38, "0 to 0.3 eV": 0.35, "0 to 1.5 eV": 0.36}, "shares_at_the_fermi_level_percent": {"Ga 4p": 28, "Ga 4s": 2, "the rest": 69}, "states_at_the_fermi_level_per_eV_per_atom_of_its_element": {"Zn 3d": 0.006, "Ga 4s": 0.051, "Ga 4p": 0.62}}, "ground_state": {"method": "r²SCAN", "program": "our DFT code", "energy_above_hull_meV_per_atom": 50, "magnetic_order": "none"}, "notes_on_the_results": {"notes": ["Within 1.5 eV of the Fermi level the density of states, per eV and atom and averaged over about 0.1 eV, is highest (0.41) at +1.05 eV. Within 1.5 eV of the Fermi level it is lowest (0.27) at the upper end of that range.", "The rest of the states lies in shells that aren't named, such as most elements' outer s, or in no orbital, as between the atoms. At the Fermi level it is so large that the named shells are a poor description. Most metals' empty p shells aren't projected on, so their neighbours' counts and shares take in part of that weight."]}, "run_times": {"this_property": ["Our DFT code, r²SCAN single point with density of states (12 atoms, 192 k-points, 1,125-point k-mesh for the density of states): 14 s on 16 vCPUs (AMD EPYC)."]}}